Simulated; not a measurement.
{"fragment": "SiCl2I2", "formula": "SiCl2I2", "face": "tetragonal MoSi₂(112)", "about": "Part of a network of reactions for the thermal atomic layer deposition of MoSi2 on itself. The slab was cut from the crystal at rev-vdW-DF2's lattice (a = 3.215, c = 7.867 Å), and is 8.3 Å thick, with its lowest 57% of atoms held and Si outermost. In rev-vdW-DF2 it had the lowest surface energy of 19 endings of 9 low-index faces that aren't polar, each in its smallest cell, at chemical potentials midway between those of the film's equilibria with its two neighbouring solids. In rev-vdW-DF2's tests of this slab with Cl, CO and an adatom, a finer k-mesh than the energies' moved an energy of adsorption by up to 0.02 eV (1.8%), a wider cell (where the site was the same) by 0.03 eV (2.3%), and more held layers by 0.09 eV (7.4%), where the percentages are of those energies' mean size. Its outer atoms shift off their symmetric places, in patterns that lie within 0.02 eV a cell of one another. The film is taken to be this form of the crystal, though it may grow in another, or be amorphous.", "method": "Plane-wave PAW DFT. rev-vdW-DF2 made the structures and vibrations, from starts that learned potentials proposed, and r²SCAN+rVV10, optB88-vdW and RPBE are single points on those structures. optB88-vdW is close kin to rev-vdW-DF2, so their agreement shows little, and RPBE has no dispersion, so it binds large fragments too weakly. A star marks what is adsorbed. Each fragment is alone in its cell on a clean face, where a film that grows is crowded and rough. Energies are electronic, with no zero-point energy unless they say so. The slab is Mo24Si60, with its lowest 48 atoms held, in a cell of 1.24 nm² by 27.5 Å, with a dipole correction. Its k-mesh is 2×2 shifted for structures and 3×3 for energies, which are extrapolated from a Gaussian smearing of 0.2 eV. Each energy had a search for lower electronic states. rev-vdW-DF2's also tested for a magnet, and the other methods have spin only where it found one. Free molecules and solids were relaxed in rev-vdW-DF2 too, in cells and meshes of their own, and each method has one cutoff for them and the slab. Atoms count as bonded within 1.22 times the sum of their covalent radii plus 0.1 Å, and hollows of different stacking aren't told apart. Wavenumbers are with the slab held still, so by the reduced mass the stretch of a bond to one of its atoms is too low, by up to about half where that atom is much the lighter.", "search": "The learned potential PET-MAD relaxed 112 starts, which were made by bringing the free molecule down onto the face, so a form that lies behind a barrier isn't among them. It then tried 96 changes to the lowest. Another learned potential relaxed 144 more starts. DFT relaxed 6 of the proposed structures. Its state came from none of those searches' starts, but from a second search or a saddle's descent.", "known_errors": ["Against 9 binding energies of H, O and small molecules on Ru, Rh and Ir, derived from measurements, the mean absolute error was 0.33 eV (29% of the mean size) in rev-vdW-DF2, 0.49 (43%) in r²SCAN+rVV10, 0.33 (29%) in optB88-vdW and 0.29 (25%) in RPBE. In rev-vdW-DF2, all of them were too strong. RPBE's error is mostly that of NH₃ and two alkanes, which it binds too weakly or not at all. In rev-vdW-DF2, 7 differences between them of over 0.2 eV (0.61 on average) were 25% off, and 100% had the right sign. So rev-vdW-DF2 missed our pass mark (0.2 eV and 25%, with differences under 50% off and 85% right in sign). Trends between faces are barely tested. No measured case had a halogen, a precursor or a large ligand, or was on Mo or a compound.", "A random 75 early fragments were searched again, about three times as hard and from another seed. In rev-vdW-DF2 that found a state over 0.1 eV lower (3% of a mean formation energy) in 6 of them, by at most 0.8 eV. The larger ones among them had had about 50 to 65 starts on PET-MAD, where later ones have 112."], "adsorption_energy_eV": {"reaction": "SiCl2I2(g) → SiCl2I2*", "rev-vdW-DF2": -0.95, "r²SCAN+rVV10": -0.75, "optB88-vdW": -1.07, "RPBE": 0.25, "range": "1.32 eV, 175% of their mean size (0.32 eV without RPBE)", "signs": "differ, but only by RPBE's"}, "formation_energy_eV": {"reaction": "2 HCl(g) + SiH4(g) + 2 HI(g) → SiCl2I2* + 4 H2(g)", "rev-vdW-DF2": -3.82, "r²SCAN+rVV10": -3.74, "optB88-vdW": -4.02, "RPBE": -2.24, "range": "1.78 eV, 52% of their mean size (0.28 eV without RPBE)", "signs": "agree"}, "desorption": {"about": "Whole, by detailed balance with an ideal gas, assuming that every collision sticks with no barrier, on 15 sites a nm². It may react sooner. The adsorbate's atoms vibrate harmonically on a rigid slab, with imaginary modes and those under 50 cm⁻¹ raised to that, which understates the entropy of what is loosely bound.", "°C": [200, 300, 400], "rev-vdW-DF2_zero_point_change_on_adsorbing_eV": -0.02, "free_energy_of_adsorption_at_10_Pa_eV": {"rev-vdW-DF2": [0.29, 0.53, 0.78], "r²SCAN+rVV10": [0.49, 0.74, 0.98], "optB88-vdW": [0.17, 0.42, 0.66]}, "log10_rate_constant_per_s": {"rev-vdW-DF2": [6.7, 8.3, 9.4], "r²SCAN+rVV10": [8.9, 10.1, 10.9], "optB88-vdW": [5.5, 7.3, 8.5], "range": [3.4, 2.8, 2.4]}, "unbound_at_this_structure_or_too_weakly_bound_for_a_rate_in": ["RPBE"]}, "in_rev-vdW-DF2": {"bonded": "I to 1 Si (×2)", "bonds_to_the_slab_Å": {"I4–Si(s)": [2.55], "I5–Si(s)": [2.6]}, "own_bonds_Å": {"Cl1–Si2": 2.19, "Si2–Cl3": 2.13, "Si2–I4": 3.03, "Si2–I5": 2.93}, "bader_charge_e": -0.87, "bader_charges_e": {"Cl1": -0.73, "Si2": 1.3, "Cl3": -0.73, "I4": -0.36, "I5": -0.35}, "work_function_eV": {"clean": 4.58, "with_it": 5.38}, "largest_move_of_a_slab_atom_Å": 0.14, "wavenumbers_cm-1": "25 26 31 37 55 59 74 82 87 110 122 173 206 369 448", "poses_and_their_eV_above_it_on_the_structures_mesh": [["I to 1 Si (×2)", 0.0], ["no bond to the slab", 0.27]], "structure_Å": "Cl1 0.00 0.00 2.47; Si2 -1.55 1.52 2.77; Cl3 -1.58 1.64 4.90; I4 0.39 3.83 2.51; I5 -3.79 -0.38 2.63; Si(s) -0.03 3.30 0.05; Si(s) -3.26 0.01 0.12"}, "run_times": ["a search for a fragment's poses with the learned potential PET-MAD (89 atoms): 607 s on 16 vCPUs (AMD EPYC).", "relaxations with a learned potential, and not DFT (89 atoms): 18 s on one shared H100.", "rev-vdW-DF2 relaxation of a slab, 7 runs (84 to 89 atoms): 23 to 330 s each on 16 vCPUs (AMD EPYC, Intel Xeon).", "rev-vdW-DF2 single point on a slab, with a search for lower electronic states, 3 runs (84 to 89 atoms): 18 to 342 s each on 16 vCPUs (AMD EPYC).", "r²SCAN+rVV10 single point on a slab, with a search for lower electronic states, 2 runs (84 to 89 atoms): 123 to 128 s each on 16 vCPUs (AMD EPYC).", "optB88-vdW single point on a slab, with a search for lower electronic states, 2 runs (84 to 89 atoms): 34 to 44 s each on 16 vCPUs (AMD EPYC).", "RPBE single point on a slab, with a search for lower electronic states, 2 runs (84 to 89 atoms): 23 to 31 s each on 16 vCPUs (AMD EPYC).", "rev-vdW-DF2 force constants of an adsorbate by finite differences in the DFT code (89 atoms): 598 s on 16 vCPUs (AMD EPYC)."]}